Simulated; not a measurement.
{"property": "how strain changes a point defect's energies", "host": "C11b MoSi2", "formula": "MoSi2", "defect": "Nb on a site of Mo", "symbol": "Nb_Mo", "method": "Plane-wave PAW DFT, in a supercell of 108 sites with 6×6×4 k-points, Methfessel–Paxton smearing of 0.2 eV and the defect's own symmetry, at 0 K and without vibrations, dispersion or spin–orbit coupling. It started on that site and was rattled and relaxed, and no other site was searched. PBEsol relaxed the atoms to 0.005 eV/Å without strain, and to 0.01 at each strain of the series. r²SCAN and RPBE each moved the atoms again, without strain. Each method has its own lattice and elastic constants, and its cutoff's middle is 390 eV in PBEsol, 450 eV in r²SCAN and 390 eV in RPBE. Each relaxed cell was searched for lower electronic states of that symmetry. A strained one starts from the unstrained structure and magnetic order, so another form may come lower under strain. Dipoles come from the stress less the perfect supercell's, averaged over the defect's own symmetry.", "known_error": "On about 4×4×4 k-points the main method (PBEsol, or RPBE in Fe, Co and Ni) missed 63 measured volumes of solutes and vacancies in elemental metals by just over 25% of their mean size on average, with every clear sign right, which narrowly fails a mark that was set beforehand. It was worst in iron and for both vacancies that were checked, whose contractions came out about twice the measured ones. No compound was checked. The series' departures from straight lines depend on the k-mesh, and are unsure.", "definitions": "Strain and stress are positive in tension. The conventional cell's a lies along x and its b in the plane of x and y, and tensors are listed as xx, yy, zz, yz, xz and xy. The elastic dipole is minus the formation energy's slope in the strain, with the atoms' chemical potentials fixed. The relaxation volume is that energy's slope in the pressure, where 1 Å³ is 6.24 meV/GPa. It's the crystal's change of volume at a fixed number of sites. An atom's listed neighbours are only its nearest, and may leave out bonds that are over about a tenth longer. Under biaxial strain the crystal is a film on the named plane with a free face, and under uniaxial stress a bar along the named direction with free sides, both by linear elasticity.", "notes": ["In this host the slopes under biaxial strain or uniaxial stress may depend on the k-mesh. In three of eight repeats on a finer k-mesh in non-cubic metals, a single defect's slope under biaxial strain or uniaxial stress moved by 12 to 17%, while its volume held."], "host_crystal": {"space_group": "I4/mmm", "a_b_c_Å": {"PBEsol": [3.19, 3.19, 7.82], "r²SCAN": [3.202, 3.202, 7.818], "RPBE": [3.231, 3.231, 7.904]}, "volume_per_atom_Å3": {"PBEsol": 13.27, "r²SCAN": 13.36, "RPBE": 13.75}, "bulk_modulus_GPa": {"PBEsol": 219, "r²SCAN": 218, "RPBE": 198}, "elastic_constants_in_PBEsol_GPa": {"C11": 416, "C12": 121, "C13": 95, "C33": 523, "C44": 206, "C66": 201}}, "structure_in_PBEsol": {"point_group_within_0.04_Å": "4/mmm", "in_words": "One Nb has 10 Si at 2.61 to 2.62 Å, and lies on a site of Mo, which in the perfect crystal has 10 neighbours at a mean 2.60 Å.", "nearest_atoms_Å": ["Nb 0.00 0.00 0.00", "Si 0.00 0.00 2.62", "Si 1.60 -1.60 -1.30", "Si 1.60 -1.60 1.30", "Si -1.60 1.60 -1.30", "Si -1.60 1.60 1.30", "Si -1.60 -1.60 -1.30", "Si -1.60 -1.60 1.30", "Si 0.00 0.00 -2.62", "Si 1.60 1.60 -1.30", "Si 1.60 1.60 1.30"]}, "Bader_charges_and_volumes_in_PBEsol": "Nb +0.60 e and 13.4 Å³; the perfect host's Mo +0.04 e and 14.7 Å³; the perfect host's Si -0.02 e and 12.6 Å³", "elastic_dipole_eV": {"PBEsol": [2.8, 2.8, 7.5, 0.0, 0.0, 0.0], "r²SCAN": [2.8, 2.8, 8.2, 0.0, 0.0, 0.0], "RPBE": [2.7, 2.7, 7.4, 0.0, 0.0, 0.0]}, "relaxation_volume_Å3": {"PBEsol": 3.1, "r²SCAN": 3.2, "RPBE": 3.3}, "slopes_of_the_formation_energy": {"meV_per_%_of_biaxial_strain": {"(0 0 1)": {"PBEsol": -30, "r²SCAN": -27, "RPBE": -28}}, "meV_per_%_of_strain_under_uniaxial_stress": {"[1 0 0]": {"PBEsol": -11, "r²SCAN": -10, "RPBE": -10}}}, "agreement_of_the_methods": "Each of the defect's volumes and slopes has 3 methods. Of the 3 that aren't close to zero, they agree on every sign, and their range is a median 7% of the largest size.", "series_in_PBEsol": {"hydrostatic_pressure": {"volume_change_%": [-1.5, 0.0, 1.5], "pressure_GPa": [3.39, 0.0, -3.16], "defect": {"change_in_formation_energy_meV": [64, 0, -62], "mean_distance_from_Nb_to_its_10_nearest_Si_Å": [2.6, 2.612, 2.625]}}, "biaxial_strain_on_(0 0 1)": {"strain_%": [-2.0, -1.0, 0.0, 1.0, 2.0], "stress_GPa": [-10.84, -5.22, 0.0, 4.82, 9.27], "volume_change_per_unit_strain": 1.64, "defect": {"change_in_formation_energy_meV": [69, 32, 0, -28, -56], "mean_distance_from_Nb_to_its_10_nearest_Si_Å": [2.588, 2.6, 2.612, 2.625, 2.638]}}, "uniaxial_stress_along_[1 0 0]": {"strain_%": [-1.0, 0.0, 1.0], "stress_GPa": [-3.78, 0.0, 3.65], "volume_change_per_unit_strain": 0.61, "defect": {"change_in_formation_energy_meV": [8, 0, -14], "mean_distance_from_Nb_to_its_10_nearest_Si_Å": [2.608, 2.612, 2.617]}}}, "run_times": ["PBEsol relaxation, in the DFT code (108 atoms): 25 s on 32 vCPUs (Intel Xeon).", "PBEsol relaxation and search for lower states of the perfect supercell, in the DFT code (108 atoms): 67 s on 32 vCPUs (AMD EPYC).", "PBEsol relaxation and search for lower states, in the DFT code (108 atoms): 167 s on 32 vCPUs (Intel Xeon).", "PBEsol relaxations and searches for lower states under strain of the perfect supercell, in the DFT code, 3 runs (108 atoms): 133 to 243 s each on 32 vCPUs (AMD EPYC).", "PBEsol relaxations and searches for lower states under strain, in the DFT code, 3 runs (108 atoms): 295 to 629 s each on 32 vCPUs (AMD EPYC, Intel Xeon).", "r²SCAN relaxation and search for lower states of the perfect supercell, in the DFT code (108 atoms): 162 s on 32 vCPUs (AMD EPYC).", "r²SCAN relaxation and search for lower states, in the DFT code (108 atoms): 462 s on 32 vCPUs (Intel Xeon).", "RPBE relaxation and search for lower states of the perfect supercell, in the DFT code (108 atoms): 75 s on 32 vCPUs (AMD EPYC).", "RPBE relaxation and search for lower states, in the DFT code (108 atoms): 240 s on 32 vCPUs (Intel Xeon)."]}